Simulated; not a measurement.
{"formula": "Ag2PtI6", "space_group": "P-31m", "property": "spin–orbit splittings at the band edges", "method": {"name": "r²SCAN with spin–orbit coupling", "program": "dft", "known_error": "In our tests on 11 semiconductors with no atom heavier than tellurium, r²SCAN's split-off energies were typically 5% under the measured ones (in Carrier and Wei, arXiv:cond-mat/0403409), while its gaps are usually too narrow, and its spin splittings have had only one test against measurement (Sakano et al., arXiv:1205.3005)."}, "notes": ["The bands, and so the gap, were made self-consistent with spin–orbit coupling, with no atom moved.", "The crystal has an inversion, which with time reversal keeps every level twofold, so no band's spins are split.", "Coordinates of k are in the reciprocal axes of the conventional cell.", "The remaining notes are on the crystal's structure and ground state.", "r²SCAN+rVV10 puts Cu's and Ag's filled d levels too high, so such a compound's gap is typically 1 to 2 eV too narrow, and can close."], "caution": "Some of these results are doubtful; see the notes after them.", "structure": {"cell": {"a": 7.253, "c": 6.808}, "sites": [["Ag", "2c", "1/3", "2/3", 0], ["Pt", "1a", 0, 0, 0], ["I", "6k", 0.3, 0, 0.2335]], "relaxed_in": "r²SCAN+rVV10", "starting_structure": "a calculated one, made by putting other elements into a structure from the Materials Project or the Crystallography Open Database and relaxing it with the learned potential PET-OMat"}, "values": {"r²SCAN_gap_without_the_coupling_eV": 0.6, "r²SCAN_gap_with_the_coupling_eV": 0.51, "valence_top_at": "near k = (0.33, 0.33, 0.15)", "conduction_bottom_at": "L", "valence_spin_splitting_meV": 0, "valence_spin_splitting_coefficient_α_eV_Å": 0, "conduction_spin_splitting_meV": 0, "conduction_spin_splitting_coefficient_α_eV_Å": 0}, "ground_state": {"method": "r²SCAN+rVV10", "program": "dft", "energy_above_hull_meV_per_atom": 7, "magnetic_order": "none"}, "notes_on_the_results": {"notes": ["In so narrow a gap the coupling may have inverted the bands, which this calculation doesn't check.", "Without the coupling, the valence edge at M has three levels within 301 meV. With it, the second pair of levels there lies 211 meV lower than the first, and the third 377 meV lower. The closest fit to one threefold level has a split-off energy of 192 meV. That doesn't count as a value, since levels so far apart may be unrelated, and fit by chance.", "Without the coupling, the conduction edge isn't a threefold level that lies clear of the other bands, so it gets no split-off energy."]}, "run_times": {"this_property": ["r²SCAN single point, 2 runs (9 atoms): 14 s (4×4×4 k-mesh) and 26 s (150 k-points) on 4 vCPUs (Intel Xeon).", "r²SCAN single point with band energies, 2 runs (9 atoms, 96 k-points): 36 s (bands at 57 k-points) and 44 s (bands at 67 k-points) on 4 vCPUs (Intel Xeon).", "r²SCAN+SOC single point with band energies (9 atoms, 4×4×4 k-mesh, with a search for the band edges over many further k-points): 14 s on 16 vCPUs (Intel Xeon).", "Together these used 12 vCPU-minutes."]}}